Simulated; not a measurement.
{"formula": "La2Au4GeBi", "space_group": "P-3m1", "property": "Mössbauer parameters", "of": {"nucleus": "197Au"}, "method": {"name": "r²SCAN", "program": "dft", "known_error": "Those of linear gold(I) were 11 to 38% too small, and those of square-planar gold(III) up to 1.9 mm/s off, most of all where the measured one is near zero."}, "notes": ["Spin–orbit coupling is left out, which can move the gradients at and beside Au and Bi. In our tests it moved some heavy elements' by next to nothing, and Bi's in Bi₂Se₃ by over half.", "The line was fitted to shifts from −1.47 to +2.45 mm/s, so one outside that range may be further off."], "structure": {"cell": {"a": 4.772, "c": 9.79}, "sites": [["La", "2d", "1/3", "2/3", 0.2423], ["Au", "2d", "1/3", "2/3", 0.6173], ["Au", "2d", "1/3", "2/3", 0.9151], ["Ge", "1a", 0, 0, 0], ["Bi", "1b", 0, 0, 0.5]], "relaxed_in": "r²SCAN", "starting_structure": "a calculated one from the Open Quantum Materials Database"}, "values": {"sites": {"Au1": {"isomer_shift_mm_per_s": null, "quadrupole_splitting_mm_per_s": -0.71, "Vzz_1e21_V_per_m2": -6.72, "asymmetry": 0, "Vzz_axis": "along c (towards a neighbouring Au)"}, "Au2": {"isomer_shift_mm_per_s": null, "quadrupole_splitting_mm_per_s": -0.45, "Vzz_1e21_V_per_m2": -4.21, "asymmetry": 0, "Vzz_axis": "along c (along its bonds to Au and La)"}}}, "ground_state": {"method": "r²SCAN", "program": "dft", "energy_above_hull_meV_per_atom": 87, "magnetic_order": "none"}, "notes_on_the_results": {"notes": ["The parameters are for atoms at rest. Velocities are for the γ ray of 77.3 keV. The splitting has the sign of eQVzz, for the ground level's tabulated quadrupole moment Q of +547 mb (Stone, IAEA, INDC(NDS)-0833, 2021). A site's number counts its element's sites in the structure's order.", "At Au1 the isomer shift comes out as +5.26 mm/s.", "At Au2 the isomer shift comes out as +4.17 mm/s.", "By Löwdin's projections in the DFT code, Au1's d orbitals hold 9.64 electrons, and dxy + dx²−y² − (dxz + dyz)/2 − dz² is −0.02, with z along the axis of Vzz; Au2's d orbitals hold 9.62 electrons, and dxy + dx²−y² − (dxz + dyz)/2 − dz² is −0.02, with z along the axis of Vzz. These counts move charge from anions to cations, so they compare only between sites with like neighbours, and to about 0.03 electron. A positive imbalance makes Vzz more positive, but uneven p orbitals, which aren't counted, often outweigh it.", "The isomer shift is against a source in Pt, from the density at the nucleus by a straight line that is fitted to the measured shifts of 12 sites. It misses those by nearly a fifth of their range, so the shift isn't given as a value."]}, "run_times": {"this_property": ["r²SCAN single point with electric field gradients (8 atoms, 2,601 k-points): 50 s on 4 vCPUs (Intel Xeon).", "r²SCAN single point with electric field gradients on a coarser k-mesh as a check (8 atoms, 1,125 k-points): 42 s on 4 vCPUs (Intel Xeon).", "r²SCAN single point (8 atoms, 540 k-points): 27 s on 4 vCPUs (AMD EPYC).", "Together these used 7.9 vCPU-minutes."]}}